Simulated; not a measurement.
{"formula": "Na5NiO2S", "space_group": "P4/mmm", "property": "effective masses", "method": {"name": "r²SCAN without spin–orbit coupling or phonons, as the bare bands' conductivity masses, averaged over each edge's carriers at 300 K", "program": "The DFT code and BoltzTraP2 26.3.1", "known_error": "We have no test on magnets or on bands as narrow as its electrons' and holes', whose masses depend strongly on the functional, and whose real carriers often hop as small polarons."}, "notes": ["A carrier's mass is the harmonic mean over directions.", "The distance to the next band is the least at one k-point, among the states within 0.1 eV of the edge.", "The masses are averaged over magnetic domains.", "The moments are held in their order, which a real crystal may have lost at 300 K. Another order, even of nearly the same energy, can halve or double a heavy mass.", "Values are capped at 50 mₑ. A heavier mass is only rough, and the interpolation's noise can make it far too light.", "The remaining notes are on the crystal's structure and ground state.", "r²SCAN can choose the wrong magnetic order, or give one to a crystal that really has none."], "caution": "Some of these results are doubtful; see the notes after them.", "values": {"electron_mass_mₑ": "over 50", "electron_masses_by_direction_mₑ": {"in the ab plane": "over 50", "along c": 38}, "electron_density_of_states_mass_mₑ": 20, "effective_density_of_conduction_states_at_300_K_per_cm3": 2.2e+21, "distance_to_the_next_conduction_band_of_its_spin_eV": 0.33, "hole_mass_mₑ": 30, "hole_masses_by_direction_mₑ": {"in the ab plane": 29, "along c": 32}, "hole_density_of_states_mass_mₑ": 14, "effective_density_of_valence_states_at_300_K_per_cm3": 1.3e+21, "distance_to_the_next_valence_band_of_its_spin_eV": 0.31}, "structure": {"cell": {"a": 4.539, "c": 8.017}, "sites": [["Na", "1a", 0, 0, 0], ["Na", "4i", 0, 0.5, 0.2447], ["Ni", "1b", 0, 0, 0.5], ["O", "2g", 0, 0, 0.2808], ["S", "1c", 0.5, 0.5, 0]], "relaxed_in": "r²SCAN", "starting_structure": "a measured one from the Crystallography Open Database"}, "ground_state": {"method": "r²SCAN", "program": "dft", "energy_above_hull_meV_per_atom": 19, "magnetic_order": "antiferromagnetic"}, "notes_on_the_results": {"notes": ["Electrons: 98 mₑ in the ab plane and 38.4 along c, with a harmonic mean of 65. Their density-of-states mass, with all bands and valleys, is 19.9 mₑ. At the edge's own wavevector, the next band of its spin lies 0.46 eV higher. Among the states within 0.1 eV of the edge, that vertical distance falls to about 0.33 eV.", "HSE06 puts a band edge in another valley, so the masses may differ from these.", "The gap of these bands, 0.97 eV, is well under HSE06's, 2.80, but HSE06 can overstate the gaps of such compounds, so either may be the nearer.", "The magnetic cell is twice as large as the crystal's primitive cell. That folds the bands, so the next band can be the same one, brought from another wavevector.", "The remaining notes are on the crystal's structure and ground state.", "In its magnetic order, a distortion shifts atoms by up to 0.03 Å, which is averaged out in the structure that is given.", "Without a U, the gap in r²SCAN of a compound with moments on an open d shell can be several times too narrow."]}, "run_times": {"this_property": ["r²SCAN single point with band energies, 4 runs (18 atoms, 112 k-points, spin-polarised): from 18 s (bands at 36 k-points) to 62 s (bands at 320 k-points) on 16 vCPUs (AMD EPYC), summing to 2.4 min.", "BoltzTraP2, band interpolation and Boltzmann transport (18 atoms, 8 bands, 114 irreducible k-points): 4 s on 4 vCPUs (AMD EPYC).", "Together these used 38 vCPU-minutes."]}}